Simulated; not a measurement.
{"formula": "La3Co7Pt2", "space_group": "R-3m", "property": "relaxed structure and formation energy", "method": {"name": "r²SCAN", "program": "dft", "known_error": "On magnetic metals in our tests, it missed measured formation enthalpies by 0.08 eV per atom and volumes by 2% on average. Its competing phases and elements may have used any of our builds. Put on one zero, their energies agreed within 0.13 meV per atom in nine of ten, but about one magnetic run in fifty ended in another state."}, "notes": ["A learned potential took the relaxation's first steps, and DFT finished it. No distortion of lower symmetry was looked for, except any that an order of spins or orbitals brings, so the crystal may be unstable against one.", "The values with spin–orbit coupling rest on a further run, with no atom moved and the spins started along c. All the others leave it out.", "The hull is built from a list of measured and predicted phases of these elements, in the same method. Most of those were relaxed by a learned potential and then loosely by DFT, which in a few left the potential's cell as it was.", "In our tests the cohesive energies of 22 transition metals missed by 0.4 eV per atom on average, and a compound carries its elements' errors in proportion.", "The states at the Fermi level are averaged over about 0.1 eV.", "A label such as La1 counts that element's sites, in the structure's order.", "The formation energy is relative to double hcp La, ferromagnetic fcc Co (lower in r²SCAN than its usual form) and fcc Pt.", "Our list of phases has no other structure of this formula, so none was compared.", "r²SCAN puts the magnetic metals Cr, Fe and Co too low in energy beside many of their compounds, so one that has been made can seem unstable, most of all where that element is among its competing phases. In our tests, the formation energies of CoSb, Co₂P, Zr₂Co, HfCo₂, FeGe, FeSi and Cr₃Si lay about 0.1 to 0.2 eV per atom above measured ones, but those of Pt's alloys with Cr or Fe (CrPt₃, FePt, FePt₃ and Fe₃Pt) lay about as far below.", "A non-collinear magnetic order, of which none was calculated, may be lower.", "r²SCAN can give a metal moments that are too large, or that the real one lacks, and can choose the wrong order."], "caution": "Some of these results are doubtful; see the notes after them.", "values": {"formation_energy_eV_per_atom": -0.168, "energy_above_hull_meV_per_atom": 275, "cohesive_energy_eV_per_atom": 4.85, "band_gap_eV": 0.0, "states_at_fermi_level_per_eV_per_atom": 0.34, "unenhanced_sommerfeld_coefficient_mJ_per_K2_per_mol_of_atoms": 0.8, "density_g_per_cm3": 10.03, "volume_Å3_per_atom": 16.82, "magnetic_order": "ferrimagnetic", "kind_of_order_is_decided_in_this_method": false, "net_moment_μB_per_formula_unit": 1.78, "formation_energy_with_spin_orbit_eV_per_atom": -0.161, "band_gap_with_spin_orbit_eV": 0.0, "states_at_fermi_level_with_spin_orbit_per_eV_per_atom": 0.35, "dimensions_of_bonding": 3, "is_polar": false, "nearest_neighbours_Å": {"Co–Co": 2.52, "Co–Pt": 2.62, "La–Pt": 2.95, "La–Co": 2.98}, "neighbours": {"La1": "6 Pt at 2.95 Å, 12 Co at 3.36 Å and 2 La at 3.72 Å", "La2": "12 Co (6 at 2.98, 3 at 3.04 and 3 at 3.37 Å) and 4 La (3 at 3.30 and 1 at 3.72 Å)", "Co1": "6 Co at 2.70 Å and 6 La at 3.04 Å [icosahedron]", "Co2": "5 Co (2 at 2.52, 2 at 2.59 and 1 at 2.70 Å), 2 Pt at 2.62 and 2.66 Å and 5 La (2 at 2.98, 2 at 3.36 and 1 at 3.37 Å) [icosahedron]", "Pt": "6 Co (3 at 2.62 and 3 at 2.66 Å), 3 La at 2.95 Å and 3 Pt at 2.95 Å"}, "lowest_mixture_of_other_formulas": [{"formula": "Co", "share_of_atoms": 0.583}, {"formula": "La4Pt3", "space_group": "R-3c", "share_of_atoms": 0.324, "formation_energy_eV_per_atom": -1.126, "structure_is_from": "Alexandria"}, {"formula": "La7Pt3", "space_group": "P6_3mc", "share_of_atoms": 0.093, "formation_energy_eV_per_atom": -0.844, "structure_is_from": "the Materials Project"}], "energy_above_that_mixture_meV_per_atom": 275}, "structure": {"cell": {"a": 5.11, "c": 26.766}, "sites": [["La", "3a", 0, 0, 0], ["La", "6c", 0, 0, 0.1389], ["Co", "3b", 0, 0, 0.5], ["Co", "18h", 0.1691, 0.8309, 0.2517], ["Pt", "6c", 0, 0, 0.3319]], "relaxed_in": "r²SCAN", "before_relaxation": {"source": "a guess, made by putting other elements into a known structure and scaling its cell", "space_group": "R-3m", "cell": {"a": 5.116, "c": 25.351}, "sites": [["La", "3a", 0, 0, 0], ["La", "6c", 0, 0, 0.1392], ["Co", "3b", 0, 0, 0.5], ["Co", "18h", 0.1648, 0.8352, 0.2491], ["Pt", "6c", 0, 0, 0.3338]]}}, "notes_on_the_results": {"notes": ["The magnetic order is undecided, since most of the net moment is that of Co spins, alone or in chains or layers, on which the other spins' couplings largely cancel, and no order was obtained that differs only in that these alternate."]}, "run_times": {"relaxation_and_ground_state": ["The learned potential PET-OMat, first guess at the structure, which DFT may not use (12 atoms): 13 s on 4 vCPUs (AMD EPYC).", "r²SCAN single point, 4 runs (12 atoms, spin-polarised): from 32 s (49 k-points) to 70 s (200 k-points, light settings) on 4 vCPUs, summing to 3.4 min.", "r²SCAN relaxation, 3 runs (spin-polarised): from 24 s (12 atoms, 242 k-points, 6 steps) to 35 s (24 atoms, 98 k-points, 5 steps) on 16 vCPUs (AMD EPYC), summing to 92 s.", "r²SCAN single point, 8 runs (12 atoms, light settings): from 13 s (196 k-points) to 33 s (196 k-points, spin-polarised) on 4 vCPUs, summing to 3.4 min.", "r²SCAN single point, 21 runs (spin-polarised): from 17 s (12 atoms, 500 k-points) to 3.5 min (12 atoms, 196 k-points, light settings) on 16 vCPUs (AMD EPYC), summing to 13 min.", "r²SCAN single point with band energies (12 atoms, 500 k-points, bands at 150 k-points, spin-polarised): 54 s on 16 vCPUs (AMD EPYC).", "r²SCAN single point with density of states (12 atoms, 108 k-points, 864-point k-mesh for the density of states, spin-polarised): 26 s on 16 vCPUs (AMD EPYC).", "r²SCAN+SOC single point with density of states (12 atoms, 108 k-points, 864-point k-mesh for the density of states): 74 s on 16 vCPUs (AMD EPYC).", "Together these used 5.0 vCPU-hours."]}}